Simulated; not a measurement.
{"formula": "NdSF", "space_group": "P4/nmm", "property": "Seebeck coefficient against doping and temperature", "of": {"carriers": "holes"}, "method": {"name": "Boltzmann equation at a constant relaxation time, on HSE06's bands without spin–orbit coupling, as our own script fitted them to its levels and r²SCAN's", "program": "Our DFT code and BoltzTraP2 26.3.1", "known_error": "In our only tests with gaps over 1 eV in r²SCAN, on three oxides and TiCoSb, whose gaps reach 2.2 eV, it fell short of all 14 measured coefficients, typically by a third. Those tests were with spin–orbit coupling."}, "notes": ["BoltzTraP2 interpolated the bands from 224 k-points that symmetry leaves distinct, and misses further points near the edges by about 3 meV.", "Each mass is that of one parabolic band with as many holes and the same conductivity or Seebeck coefficient.", "While one sign of carrier conducts, the coefficient depends on how the relaxation time changes with energy, and not on its length. The second set of values has scattering in proportion to the density of states, which in doped crystals missed measurements by more, nearly always falling short, and sometimes had the wrong sign.", "Doping only moves the Fermi level in the static crystal's bands, which is crude at 10²¹ per cm³. Phonon drag and polarons are left out, and whether the crystal can be so doped or so heated isn't calculated.", "The remaining notes are on the crystal's structure and ground state.", "Nd is calculated as trivalent, with its 4f electrons held in the core, so their moment and levels are left out. Its PAW file is pslibrary's, regenerated with an added f projector that was set by agreement with VASP.", "The gap in r²SCAN is typically 20 to 30% too narrow, by our tests."], "caution": "Some of these results are doubtful; see the notes after them.", "values": {"net_doping_per_cm3": [1e+18, 1e+19, 1e+20, 1e+21], "seebeck_coefficient_microvolt_per_K": {"300 K": [574, 377, 186, 47], "600 K": [656, 458, 263, 102], "900 K": [714, 516, 320, 148]}, "seebeck_coefficient_with_scattering_by_density_of_states_microvolt_per_K": {"300 K": [524, 328, 149, -16], "600 K": [603, 405, 210, 33], "900 K": [651, 452, 256, 76]}, "seebeck_coefficient_by_axis_microvolt_per_K": {"a": {"300 K": [575, 378, 186, 41], "600 K": [653, 455, 259, 96], "900 K": [710, 512, 316, 144]}, "c": {"300 K": [547, 350, 173, 155], "600 K": [744, 547, 361, 186], "900 K": [798, 599, 402, 198]}}, "conductivity_over_relaxation_time_1e18_per_ohm_m_s": {"300 K": [0.049, 0.49, 4.9, 35], "600 K": [0.043, 0.43, 4.2, 32], "900 K": [0.035, 0.35, 3.5, 28]}, "conductivity_over_relaxation_time_by_axis_1e18_per_ohm_m_s": {"a": {"300 K": [0.072, 0.72, 7.2, 50], "600 K": [0.063, 0.62, 6.1, 45], "900 K": [0.051, 0.51, 4.9, 40]}, "c": {"300 K": [0.0036, 0.036, 0.31, 5.4], "600 K": [0.004, 0.04, 0.41, 6.1], "900 K": [0.0051, 0.051, 0.52, 6.2]}}, "fermi_level_below_the_valence_band_top_eV": {"300 K": [-0.11, -0.05, 0.03, 0.18], "600 K": [-0.27, -0.15, -0.03, 0.15], "900 K": [-0.46, -0.29, -0.1, 0.12]}, "conductivity_mass_in_electron_masses": {"300 K": [0.57, 0.57, 0.57, 0.81], "600 K": [0.66, 0.66, 0.67, 0.89], "900 K": [0.8, 0.8, 0.81, 0.99]}, "seebeck_mass_in_electron_masses": {"300 K": [1.9, 1.9, 1.8, 1.6], "600 K": [1.8, 1.8, 1.7, 1.8], "900 K": [1.8, 1.8, 1.9, 2.0]}, "highest_power_factor_over_relaxation_time_1e10_W_per_m_K2_s": {"300 K": 18, "600 K": 37, "900 K": 62}, "doping_at_that_power_factor_per_cm3": {"300 K": 1e+20, "600 K": 4e+20, "900 K": 1e+21}, "seebeck_coefficient_at_that_power_factor_microvolt_per_K": {"300 K": 156, "600 K": 160, "900 K": 148}, "gap_of_these_bands_eV": 2.15}, "structure": {"origin_choice": 2, "cell": {"a": 3.946, "c": 6.935}, "sites": [["Nd", "2c", 0.25, 0.25, 0.2281], ["S", "2c", 0.25, 0.25, 0.6487], ["F", "2a", 0.75, 0.25, 0]], "relaxed_in": "r²SCAN", "starting_structure": "a measured one from the Crystallography Open Database"}, "ground_state": {"method": "r²SCAN", "program": "our DFT code", "energy_above_hull_meV_per_atom": 0, "magnetic_order_without_4f_moments": "none"}, "notes_on_the_results": {"notes": ["The bands are r²SCAN's, corrected by a fit to HSE06's own levels at 60 k-points. Near the edges the fit misses a point that is left out of it by about 8 meV, on average.", "The bands have a gap of 2.15 eV, against a gap of 1.66 eV in r²SCAN. The 4f electrons of Nd are held in the core. That leaves out their moments, which would scatter the carriers, and their levels, which may lie in the gap and trap them.", "Within 0.3 eV of their top, the valence bands have maxima at Γ (one valley, shared by 2 bands) and at a point near k = (0.06, 0, 0) (one valley, 0.20 eV lower). Here k is in the reciprocal axes of the conventional cell. Valleys with a barrier of under 15 meV between them count as one.", "These bands leave out spin–orbit coupling, which our DFT code can't give with the PAW files that we made to hold 4f in the core. It would change the coefficient wherever it splits or moves a band's edge, and may well split the holes', which several bands share. In VASP's r²SCAN, the bands have a gap of 1.59 eV with it, and a gap of 1.67 eV without.", "The values without an axis are for grains of all orientations side by side. It can conduct under 5% as well along c as it does at best, so the coefficient there is of little use.", "The highest power factor is sought among the dopings of 10¹⁷ to 10²¹ per cm³ that give the coefficient the carriers' own sign, and leave the Fermi level within 0.5 eV of the gap. At 900 K it is still rising at one of those limits."]}, "run_times": {"this_property": ["Our DFT code, r²SCAN single point with band energies, 8 runs (6 atoms, 96 k-points): from 7 s (bands at 50 k-points) to 9 s (bands at 12 k-points) on 4 vCPUs (Intel Xeon), summing to 66 s.", "Gaussian-process model of a hybrid's correction to the bands, 3 runs: 1 s each on 4 vCPUs (AMD EPYC), summing to 3 s.", "Our DFT code, HSE06 single point with band energies, 2 runs (6 atoms, 75 k-points, light settings): 68 s (bands at 20 k-points) and 3.0 min (bands at 28 k-points) on 16 vCPUs (Intel Xeon).", "BoltzTraP2, band interpolation and Boltzmann transport (6 atoms, 5 bands, 224 irreducible k-points): 14 s on 4 vCPUs (AMD EPYC).", "BoltzTraP2, band interpolation and search for valleys (6 atoms, 5 bands, 224 irreducible k-points): 11 s on 4 vCPUs (AMD EPYC).", "Together these used 73 vCPU-minutes."]}}